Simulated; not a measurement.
{"material": "amorphous SiO₂/largely crystalline HfO₂ with an oxide layer of Tm", "family": "dipole layers between amorphous silica and largely crystalline hafnia", "design": {"dopant": "Tm", "codopant": null, "share": 50}, "added_cations_1e14_per_cm2": {"Tm": 7.26}, "method": "Learned potentials made this structure. NEP89 quenched the two films, and PET-MAD relaxed them, and then, with every mass set to 25 u, melted the middle of the stack at 5000 K, held it at 3200 K for 4.5 ps, cooled it to 1400 K in 9 ps and then to 100 K, and relaxed it. r²SCAN in our DFT code at 500 eV (PAW, Γ point, dipole correction) then relaxed it for up to 12 steps, towards 0.12 eV/Å. Atoms tagged 0 stayed where the potentials put them, and those tagged 2 moved as one body. The undoped stacks' and crystalline oxides' values were calculated beforehand in our DFT code, with the same PAW files. A threshold shift is the vacuum step of a blank, which is the same stack with a layer of HfO₂, less this stack's. The learned potential is poor for open 4f shells, so it melted Lu in place of Tm, and only the DFT relaxation tells the two apart. There Tm is trivalent, with its 4f electrons held in the core, so their levels are left out of the gap.", "check_against_measurements": "This method missed its check: for six elements, differences between mean shifts were 0.32 V off, where 0.25 was allowed and predicting no change gives 0.44. That supports a large change's direction, and not its size. The other quantities are unchecked. No measured shift was compared for Tm.", "limits": "There is no silicon channel, gate metal or fixed charge, and the layer was put at the interface by hand. The potentials have no explicit long-range electrostatics. PET-MAD's energies favour large dipoles more than r²SCAN's do, so it probably exaggerates differences between layers. The slab's free faces can set its gap. The melt's height is fixed by an assumed volume for each oxide, which the added thickness mostly repeats.", "note": "This is one small glass. Its step scatters from glass to glass by 0.6 to 1.2 V, depending on the layer, so only the mean of many is a prediction. A state's shares are as our DFT code divides it among the atoms, and another division would give other shares.", "caution": "Some of these results are doubtful; see the notes after them.", "zero_of_the_shifts": "The blank only adds HfO₂ to HfO₂, which should shift nothing, yet its vacuum step lies 0.26 ± 0.05 V from that of the stack with no layer, for an unknown cause. So the zero of these shifts is unsure by about that much, and those from the blank were mostly more negative than the measured ones.", "threshold_shift_of_all_cells_V": {"mean": -0.266, "standard_error": 0.083, "cells": 126, "mean_from_the_stack_with_no_layer": -0.01}, "r2SCAN": {"vacuum_step_hafnia_less_silica_eV": -1.289, "slab_gap_eV": 4.307, "highest_filled_state_shares": {"O": 0.95, "Si": 0.0, "Hf": 0.03, "Tm": 0.02}, "lowest_empty_state_shares": {"O": 0.44, "Si": 0.01, "Hf": 0.51, "Tm": 0.04}, "threshold_shift_V": -0.255, "largest_force_left_eV_per_angstrom": 0.117, "dopants": {"Tm": {"effective_coordination_number": 5.01, "oxygen_bond_angstrom": 2.192, "share_of_its_oxygens_on_Si": 0.47, "share_of_its_oxygens_on_Hf": 0.53}}, "Si_O_Si_bridges": 42, "oxygens_on_one_Si": 12, "O_O_bonds": 0}, "structure_from_the_learned_potentials": {"cell_angstrom": [10.5, 10.5, 29.0], "elements": "O Si Si Si O O O Si O O O O O O O Si O O Si Si O O Si O O Si O O Si O Si O Si O Si O O O Si O O O O O Si Si O O O Si O O O O Si O O Si O O O O O Si O Si O Si Si Si O O O O O Hf O Hf O O Hf Hf Hf Hf Hf O O O Hf O O O O Hf O Hf O O O O O O O O O O O O O Hf O Hf Hf O Hf Hf O O O O Hf Hf O O O Hf O O Hf O Hf Hf Hf O O O Hf O O O O Hf O O O Tm Tm O O O O O Tm Tm O Tm Tm O Tm O O Tm O O", "tags": "11101010011010101100010010001110100001111110111101101010100001010011101011112111111121212122222122121222122212212221111121112221112222112212212111111111111111111111", "positions_angstrom": [[1.707, 1.269, 12.661], [7.133, 8.259, 10.232], [2.012, 8.032, 11.777], [6.634, 8.382, 7.39], [3.641, 2.821, 11.42], [3.826, 2.789, 8.705], [5.453, 0.66, 16.118], [9.465, 2.589, 8.158], [0.504, 2.255, 7.694], [1.432, 2.152, 16.304], [1.934, 9.586, 11.331], [0.215, 10.23, 7.652], [3.486, 7.648, 12.251], [9.564, 5.928, 5.971], [6.902, 9.083, 11.582], [0.152, 10.073, 6.016], [10.29, 3.166, 11.71], [6.509, 4.705, 11.34], [8.408, 1.641, 5.721], [4.251, 2.934, 7.166], [5.741, 6.997, 7.392], [9.963, 0.475, 11.612], [5.97, 5.375, 7.313], [7.142, 5.053, 6.249], [6.131, 6.981, 10.196], [5.689, 0.572, 5.983], [8.088, 7.968, 6.847], [10.138, 7.206, 8.281], [7.026, 2.439, 13.395], [1.108, 8.001, 13.192], [5.793, 5.415, 10.085], [8.391, 1.663, 7.356], [3.348, 3.657, 10.043], [6.766, 9.087, 8.832], [2.854, 0.858, 6.029], [1.548, 0.157, 5.357], [4.211, 0.313, 5.313], [1.303, 1.052, 9.874], [10.115, 6.963, 9.883], [6.298, 6.557, 13.338], [1.013, 7.412, 10.612], [5.481, 2.08, 13.066], [4.545, 4.607, 13.085], [4.683, 4.481, 6.866], [0.586, 4.498, 11.164], [6.886, 0.329, 15.5], [4.21, 5.053, 10.067], [9.106, 2.19, 9.682], [3.076, 2.492, 6.104], [6.075, 5.059, 12.852], [1.774, 4.052, 10.107], [6.43, 4.784, 8.749], [10.003, 5.392, 10.291], [9.149, 4.119, 7.762], [1.491, 8.728, 14.623], [2.651, 0.53, 7.639], [6.868, 9.601, 14.391], [9.586, 7.378, 6.748], [9.504, 0.503, 5.323], [8.792, 3.213, 5.322], [6.974, 1.133, 5.132], [0.455, 10.008, 14.812], [6.045, 9.573, 6.478], [1.169, 0.481, 11.397], [5.433, 1.809, 7.02], [8.686, 4.574, 6.268], [7.933, 2.003, 12.118], [4.153, 3.035, 12.948], [9.301, 1.99, 11.26], [1.196, 0.878, 8.273], [7.048, 4.051, 13.72], [10.424, 8.464, 5.85], [1.476, 5.161, 19.944], [10.314, 7.936, 18.261], [1.454, 2.609, 20.076], [8.372, 6.597, 18.374], [10.189, 1.226, 22.052], [3.275, 4.032, 19.68], [5.059, 5.057, 19.356], [8.364, 5.012, 19.789], [3.015, 3.833, 16.204], [10.186, 4.023, 19.762], [10.258, 9.256, 19.785], [6.582, 8.904, 19.806], [6.689, 5.006, 23.441], [4.904, 2.646, 20.178], [4.94, 8.958, 23.805], [8.029, 0.118, 16.69], [4.94, 7.59, 22.335], [10.266, 5.317, 18.02], [3.184, 3.755, 21.855], [6.688, 6.473, 22.046], [10.192, 3.755, 21.858], [10.188, 5.004, 23.444], [3.186, 1.226, 22.05], [8.516, 1.294, 18.466], [4.936, 3.708, 23.806], [1.441, 8.954, 23.807], [8.759, 7.8, 10.395], [10.188, 6.474, 22.05], [4.795, 4.58, 16.219], [1.441, 3.707, 23.818], [1.438, 0.897, 23.867], [8.438, 0.9, 23.866], [4.858, 7.93, 20.334], [8.435, 6.152, 23.864], [6.696, 3.753, 21.858], [4.94, 0.898, 23.859], [2.92, 5.241, 17.844], [4.939, 2.339, 22.334], [6.696, 9.002, 21.852], [1.493, 1.317, 18.428], [1.438, 7.589, 22.332], [1.437, 6.151, 23.865], [8.439, 7.591, 22.333], [1.502, 6.628, 18.501], [3.303, 2.756, 14.317], [6.825, 2.383, 18.222], [1.461, 4.848, 15.542], [1.453, 7.842, 20.18], [10.189, 10.251, 23.438], [3.282, 9.177, 19.61], [3.014, 0.106, 18.017], [7.053, 5.343, 17.408], [3.19, 6.475, 22.05], [6.691, 10.254, 23.437], [10.191, 9.003, 21.851], [8.508, 2.508, 20.212], [6.659, 3.824, 19.67], [8.485, 7.776, 20.172], [1.438, 2.342, 22.341], [8.441, 2.343, 22.339], [3.188, 10.25, 23.437], [8.444, 3.709, 23.816], [6.519, 7.575, 18.368], [9.208, 4.902, 15.071], [3.188, 5.003, 23.442], [6.692, 1.225, 22.047], [8.305, 10.238, 19.656], [4.94, 6.151, 23.868], [8.442, 8.957, 23.808], [5.051, 6.204, 17.441], [3.188, 9.002, 21.85], [5.327, 7.222, 15.737], [3.206, 2.743, 18.058], [9.764, 9.085, 16.467], [7.52, 6.215, 15.214], [1.46, 10.366, 19.957], [0.994, 7.677, 15.739], [10.313, 0.096, 18.042], [8.482, 7.476, 16.562], [1.067, 5.26, 12.466], [0.203, 6.111, 14.162], [4.909, 8.19, 13.88], [2.984, 9.357, 14.597], [10.329, 3.85, 16.386], [8.466, 9.21, 12.922], [8.96, 7.486, 13.887], [4.879, 1.309, 18.044], [7.565, 1.611, 14.669], [10.06, 2.656, 18.197], [2.151, 0.955, 14.631], [5.17, 10.25, 19.396], [3.219, 7.731, 18.213]]}, "structure_after_r2SCAN": {"cell_angstrom": [10.5, 10.5, 29.0], "elements": "O Si Si Si O O O Si O O O O O O O Si O O Si Si O O Si O O Si O O Si O Si O Si O Si O O O Si O O O O O Si Si O O O Si O O O O Si O O Si O O O O O Si O Si O Si Si Si O O O O O Hf O Hf O O Hf Hf Hf Hf Hf O O O Hf O O O O Hf O Hf O O O O O O O O O O O O O Hf O Hf Hf O Hf Hf O O O O Hf Hf O O O Hf O O Hf O Hf Hf Hf O O O Hf O O O O Hf O O O Tm Tm O O O O O Tm Tm O Tm Tm O Tm O O Tm O O", "tags": "11101010011010101100010010001110100001111110111101101010100001010011101011112111111121212122222122121222122212212221111121112221112222112212212111111111111111111111", "positions_angstrom": [[1.763, 1.28, 12.642], [7.13, 8.272, 10.228], [2.089, 8.06, 11.676], [6.634, 8.382, 7.39], [3.614, 2.867, 11.371], [3.826, 2.789, 8.705], [5.449, 0.637, 15.949], [9.465, 2.589, 8.158], [0.504, 2.255, 7.694], [1.472, 2.129, 16.178], [1.96, 9.619, 11.261], [0.215, 10.23, 7.652], [3.579, 7.702, 12.102], [9.564, 5.928, 5.971], [6.868, 9.097, 11.568], [0.152, 10.073, 6.016], [10.349, 3.195, 11.676], [6.49, 4.671, 11.298], [8.408, 1.641, 5.721], [4.251, 2.934, 7.166], [5.741, 6.997, 7.392], [10.001, 0.51, 11.604], [5.97, 5.375, 7.313], [7.142, 5.053, 6.249], [6.174, 6.97, 10.182], [5.689, 0.572, 5.983], [8.088, 7.968, 6.847], [10.138, 7.206, 8.281], [7.038, 2.506, 13.355], [1.194, 7.999, 13.09], [5.782, 5.42, 10.066], [8.391, 1.663, 7.356], [3.336, 3.698, 9.995], [6.766, 9.087, 8.832], [2.854, 0.858, 6.029], [1.548, 0.157, 5.357], [4.211, 0.313, 5.313], [1.309, 1.094, 9.863], [10.129, 7.0, 9.881], [6.347, 6.592, 13.222], [1.053, 7.45, 10.537], [5.509, 2.143, 12.966], [4.531, 4.666, 13.017], [4.683, 4.481, 6.866], [0.626, 4.529, 11.112], [6.912, 0.353, 15.378], [4.195, 5.096, 10.019], [9.107, 2.196, 9.68], [3.076, 2.492, 6.104], [6.064, 5.094, 12.791], [1.76, 4.086, 10.006], [6.43, 4.784, 8.749], [9.998, 5.442, 10.319], [9.149, 4.119, 7.762], [1.585, 8.712, 14.519], [2.651, 0.53, 7.639], [6.957, 9.664, 14.244], [9.586, 7.378, 6.748], [9.504, 0.503, 5.323], [8.792, 3.213, 5.322], [6.974, 1.133, 5.132], [0.569, 9.996, 14.715], [6.045, 9.573, 6.478], [1.209, 0.512, 11.38], [5.433, 1.809, 7.02], [8.686, 4.574, 6.268], [7.986, 2.065, 12.116], [4.168, 3.088, 12.873], [9.343, 2.029, 11.253], [1.196, 0.878, 8.273], [7.028, 4.112, 13.696], [10.424, 8.464, 5.85], [1.513, 5.107, 19.778], [10.36, 7.89, 18.089], [1.498, 2.55, 19.904], [8.412, 6.529, 18.232], [10.234, 1.158, 21.87], [3.329, 3.998, 19.522], [5.105, 5.011, 19.202], [8.411, 4.946, 19.64], [3.064, 3.861, 16.093], [10.233, 3.966, 19.594], [10.301, 9.202, 19.609], [6.622, 8.856, 19.637], [6.734, 4.937, 23.259], [4.954, 2.583, 19.988], [4.985, 8.889, 23.623], [8.042, 0.076, 16.553], [4.985, 7.521, 22.153], [10.299, 5.257, 17.859], [3.23, 3.686, 21.673], [6.734, 6.405, 21.864], [10.237, 3.686, 21.676], [10.233, 4.935, 23.262], [3.232, 1.157, 21.868], [8.557, 1.24, 18.314], [4.981, 3.64, 23.623], [1.486, 8.886, 23.625], [8.788, 7.871, 10.427], [10.233, 6.405, 21.868], [4.811, 4.663, 16.015], [1.486, 3.639, 23.635], [1.483, 0.828, 23.685], [8.484, 0.832, 23.684], [4.899, 7.864, 20.148], [8.48, 6.084, 23.682], [6.741, 3.684, 21.676], [4.985, 0.83, 23.677], [2.981, 5.22, 17.72], [4.984, 2.271, 22.152], [6.741, 8.934, 21.67], [1.526, 1.267, 18.264], [1.483, 7.52, 22.15], [1.483, 6.082, 23.682], [8.484, 7.522, 22.151], [1.528, 6.579, 18.332], [3.349, 2.778, 14.241], [6.876, 2.334, 18.04], [1.478, 4.844, 15.453], [1.5, 7.783, 20.001], [10.234, 10.182, 23.256], [3.33, 9.121, 19.431], [3.057, 0.073, 17.835], [7.077, 5.294, 17.271], [3.236, 6.406, 21.868], [6.736, 10.186, 23.255], [10.236, 8.935, 21.669], [8.546, 2.439, 20.042], [6.704, 3.782, 19.484], [8.529, 7.714, 19.998], [1.483, 2.273, 22.159], [8.486, 2.275, 22.157], [3.233, 10.182, 23.254], [8.489, 3.64, 23.634], [6.569, 7.537, 18.202], [9.263, 4.894, 14.886], [3.233, 4.935, 23.26], [6.738, 1.157, 21.865], [8.343, 10.175, 19.488], [4.986, 6.082, 23.685], [8.487, 8.889, 23.626], [5.069, 6.236, 17.294], [3.233, 8.934, 21.668], [5.397, 7.281, 15.617], [3.263, 2.72, 17.892], [9.782, 9.025, 16.283], [7.554, 6.168, 15.09], [1.505, 10.309, 19.781], [1.087, 7.658, 15.627], [10.344, 0.045, 17.876], [8.534, 7.404, 16.439], [1.187, 5.278, 12.384], [0.288, 6.129, 14.076], [5.035, 8.27, 13.748], [3.086, 9.315, 14.49], [10.338, 3.772, 16.2], [8.568, 9.218, 12.772], [9.047, 7.561, 13.858], [4.917, 1.277, 17.92], [7.562, 1.7, 14.646], [10.094, 2.597, 18.037], [2.301, 0.918, 14.596], [5.204, 10.194, 19.243], [3.258, 7.692, 18.028]]}, "notes_on_the_results": {"known_limit": "Where our DFT code holds a lanthanide's 4f shell in the core, it uses pslibrary's PAW files with an added f projector. That projector was set by agreement with VASP, so a repeat in VASP isn't wholly independent. "}, "run_times": ["melt and quench of 2 cells with the learned potential PET-MAD, 64 runs (164 atoms): 2,026 to 4,630 s each on 4 vCPUs (AMD EPYC, Intel Xeon).", "r²SCAN relaxation in our DFT code, 127 runs (164 atoms): 117 to 1,345 s each on 16 vCPUs (AMD EPYC, Intel Xeon).", "HSE06 single point in our DFT code, 4 runs (164 atoms): 503 to 930 s each on 16 vCPUs (AMD EPYC, Intel Xeon)."]}